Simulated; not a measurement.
{"formula": "Ni3S2", "space_group": "R32", "property": "relaxed structure and ground state", "method": {"name": "vdW-DF3-opt2", "program": "VASP 6.6.1", "in_general": "The crystal is relaxed with density functional theory in VASP, a plane-wave PAW code, using vdW-DF3-opt2, a nonlocal van der Waals functional, with spin. DFT starts from a learned potential's guess (PET-MAD or PET-OMat) where that lies near the starting structure, and from the starting structure too where the guess goes far. A few collinear magnetic orders are tried wherever a moment survives, and the relaxation keeps the starting symmetry unless such an order lowers it. All this is at 0 K, for perfectly ordered crystals, without zero-point energy, spin–orbit coupling or a Hubbard U. VASP gives the energies, forces and stresses, and our own optimiser moves the atoms and the cell, with the stress corrected for the finite cutoff."}, "values": {"volume_Å3_per_atom": 13.21, "density_g_per_cm3": 6.04, "formation_energy_eV_per_atom": -0.431, "band_gap_eV": 0.0, "magnetic_order": "none"}, "structure": {"cell": {"a": 5.694, "c": 7.054}, "sites": [["Ni", "9d", 0.745, 0, 0], ["S", "6c", 0, 0, 0.248]], "relaxed_in": "vdW-DF3-opt2", "starting_structure": "a measured one from the Crystallography Open Database", "before_relaxation": {"space_group": "R32", "cell": {"a": 5.746, "c": 7.135}, "sites": [["Ni", "9d", 0.747, 0, 0], ["S", "6c", 0, 0, 0.245]]}}, "measured": ["Measured at an unlisted temperature: a = 5.746 Å and c = 7.135 Å (Fleet, American Mineralogist 62, 341, 1977; COD 9000564). The relaxed volume is 2.9% smaller. In the measured cell, the relaxed fractional coordinates put every atom within 0.03 Å of its measured place."], "notes_on_the_results": {"notes": ["Relaxed Ni₃S₂: space group R32, 5 atoms in the primitive cell, 13.21 Å³ per atom, 6.04 g/cm³", "Neighbours: Ni has 4 S (2 at 2.24 and 2 at 2.27 Å) and 4 Ni (2 at 2.48 and 2 at 2.51 Å) [NiS₄ tetrahedron, angles 101 to 127°]. S has 6 Ni (3 at 2.24 and 3 at 2.27 Å).", "Formation energy: −0.431 eV per atom, from ferromagnetic fcc Ni (space group Fm-3m) and orthorhombic S₈ (space group Fddd).", "Magnetism: no moments. No lower state came from starting with parallel spins.", "Band gap (vdW-DF3-opt2): none, so it is a metal. The density of states at the Fermi level, averaged over about 0.1 eV, is 0.41 per eV per atom."]}, "run_times": {"this_calculation": ["The learned potential PET-OMat, first guess at the structure, which DFT may not use (5 atoms): 16 s on 4 vCPUs (Intel Xeon).", "VASP, vdW-DF3-opt2 single point, 5 runs (5 atoms): from 17 s (500 k-points, light settings) to 46 s (500 k-points, spin-polarised, light settings) on 16 vCPUs, summing to 2.6 min.", "The learned potential PET-OMat, finite-difference Hessian to precondition DFT's relaxation (5 atoms): 9 s on 4 vCPUs (Intel Xeon).", "VASP, vdW-DF3-opt2 relaxation (5 atoms, 500 k-points, 3 steps): 76 s on 16 vCPUs (AMD EPYC).", "VASP, vdW-DF3-opt2 single point with band energies (5 atoms, 686 k-points, bands at 182 k-points): 64 s on 16 vCPUs (AMD EPYC).", "Together these used 81 vCPU-minutes."]}}